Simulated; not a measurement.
{"formula": "Mg14ZnIn", "space_group": "P4/mmm", "property": "orbital make-up of the electronic states", "method": {"name": "r²SCAN, with Löwdin's projections of the states", "program": "our DFT code", "known_error": "In our tests on 61 crystals, our DFT code and VASP agreed within 0.05 eV on a centre and 1 point on a share nine times in ten, but another choice of orbitals often changes a share by 10 to 60% of itself, and typically moves a centre by 0.1 eV, or by 0.3 for an early metal's d and 0.7 for a metal's p."}, "notes": ["Our DFT code projects the states on free atoms' orbitals, made orthogonal by Löwdin's method, and our own script averages over energy, so counts and shares are approximate.", "A shell's centre is the mean energy of the middle 80% of its filled states, over all its element's atoms, and its marks are the means around their 10% and 90% points. Its count includes its share of the bonds, so a formally empty shell has one too.", "In our tests against measurement (in arXiv:1505.05245 and arXiv:2007.11150), r²SCAN put the d states of Zn and Cd 1.6 to 3.2 eV too high.", "Energies are from the Fermi level, and states are counted down to −17 eV. A shell may have gaps between its marks, so its centre is a mean and needn't be a level. Weight in a distant band can pull a mark far out, and the centre too.", "Densities of states are of both spins, and are converged to about 5%, except beside narrow peaks and in dips. Those at the Fermi level are averaged over about 0.1 eV, so beside a steep edge they take in its tail.", "These states are calculated without spin–orbit coupling, which would split In 5p."], "caution": "Some of these results are doubtful; see the notes after them.", "structure": {"cell": {"a": 6.293, "c": 8.851}, "sites": [["Mg", "1a", 0, 0, 0], ["Mg", "1c", 0.5, 0.5, 0], ["Mg", "2e", 0, 0.5, 0.5], ["Mg", "2f", 0, 0.5, 0], ["Mg", "8r", 0.246, 0.246, 0.2584], ["Zn", "1b", 0, 0, 0.5], ["In", "1d", 0.5, 0.5, 0.5]], "relaxed_in": "r²SCAN", "starting_structure": "a calculated one from the Alexandria database"}, "values": {"filled_shells": {"Zn 3d": {"electrons_per_atom": 10.0, "centre_eV": -7.35, "lower_mark_eV": -7.4, "upper_mark_eV": -7.3}, "In 5s": {"electrons_per_atom": 1.7, "centre_eV": -5.77, "lower_mark_eV": -7.7, "upper_mark_eV": -1.9}, "In 5p": {"electrons_per_atom": 3.8, "centre_eV": -2.71, "lower_mark_eV": -5.2, "upper_mark_eV": -0.6}}, "states_at_the_fermi_level_per_eV_per_atom": 0.39, "mean_states_per_eV_per_atom_in_ranges_from_the_fermi_level": {"−1.5 to 0 eV": 0.37, "−0.3 to 0 eV": 0.4, "0 to 0.3 eV": 0.39, "0 to 1.5 eV": 0.41}, "shares_at_the_fermi_level_percent": {"In 5p": 8, "In 5s": 1, "the rest": 91}, "states_at_the_fermi_level_per_eV_per_atom_of_its_element": {"Zn 3d": 0.005, "In 5s": 0.052, "In 5p": 0.53}}, "ground_state": {"method": "r²SCAN", "program": "our DFT code", "energy_above_hull_meV_per_atom": 29, "magnetic_order": "none"}, "notes_on_the_results": {"notes": ["Within 1.5 eV of the Fermi level the density of states, per eV and atom and averaged over about 0.1 eV, is highest (0.45) at +1.35 eV. Within 1.5 eV of the Fermi level it is lowest (0.32) at −1.40 eV.", "The rest of the states lies in shells that aren't named, such as most elements' outer s, or in no orbital, as between the atoms. At the Fermi level it is so large that the named shells are a poor description. Most metals' empty p shells aren't projected on, so their neighbours' counts and shares take in part of that weight."]}, "run_times": {"this_property": ["Our DFT code, r²SCAN single point with density of states (16 atoms, 144 k-points, 968-point k-mesh for the density of states): 33 s on 16 vCPUs (Intel Xeon)."]}}